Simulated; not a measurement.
{"series": "Capture at the (+1/0) level of Zn_Ga in zinc-blende GaAs, alone and with a neighbouring defect", "what_changes": "the neighbour", "about": "These values are gathered from the members' own records, and the series may have further members that aren't given here. A pair of members is compared in the methods that have both. The methods disagree on it if two put it in opposite orders, each by more than any stated margin, and it's otherwise too close to tell if one is within that margin. Signs are counted likewise. A percentage is null where the mean size is within the margin. Agreement between methods doesn't show that they're right.", "quantities": [{"quantity": "the level above the valence band, in eV", "methods_and_checks": ["DFT, in supercells of 120 to 224 sites, with the screened hybrid HSE06, r²SCAN with 1/ε∞ of exact exchange (DD-r²SCAN), the middle-range hybrid HISS and plain r²SCAN. Each has its own band edges and its own curves, along the line between the two charges' minima. A small v is a vacancy. HSE06's levels passed their lab check, missing 55 measured ones, mostly in Si, Ge and GaN, by 0.13 eV on average (10% of the gap), while HISS's and r²SCAN's failed it. HSE06's differences within a host missed by 0.14 eV, nearly their own mean size, its only three in oxides were about 0.4 eV too shallow, and no gate oxide or silicon nitride was checked."], "members": [{"member": "Zn_Ga–v_As", "note": "+1 is never the stable charge. Its own record has further notes. It's outside the gap in r²SCAN.", "HSE06": 0.08, "DD-r²SCAN": 0.14, "HISS": 0.4, "r²SCAN": -0.1}, {"member": "Ga_As–Zn_Ga", "note": "Its own record has further notes. It's outside the gap in DD-r²SCAN and r²SCAN.", "HSE06": 0.01, "DD-r²SCAN": 0.0, "HISS": 0.1}, {"member": "As_Ga–Zn_Ga", "HSE06": 0.75, "DD-r²SCAN": 0.67, "HISS": 0.95, "r²SCAN": 0.46}]}, {"quantity": "the mean of the two charges' relaxation energies, in eV", "methods_and_checks": ["DFT, in supercells of 120 to 224 sites, with the screened hybrid HSE06, r²SCAN with 1/ε∞ of exact exchange (DD-r²SCAN), the middle-range hybrid HISS and plain r²SCAN. Each has its own band edges and its own curves, along the line between the two charges' minima. A small v is a vacancy. These missed their lab check: 20 in HSE06, mostly in GaN, were too large by 0.17 eV on average (53% of their mean), as an offset and not a factor, though changes within a host were good to 28%."], "members": [{"member": "Zn_Ga–v_As", "note": "+1 is never the stable charge. Its own record has further notes. HSE06's, DD-r²SCAN's, HISS's and r²SCAN's rest on an extended curve."}, {"member": "Ga_As–Zn_Ga", "note": "Its own record has further notes. HSE06's, DD-r²SCAN's and r²SCAN's rest on an extended curve."}, {"member": "As_Ga–Zn_Ga"}]}, {"quantity": "the classical barrier to capturing an electron, in eV, where the level is in the gap and the curves give one under 2.5", "methods_and_checks": ["DFT, in supercells of 120 to 224 sites, with the screened hybrid HSE06, r²SCAN with 1/ε∞ of exact exchange (DD-r²SCAN), the middle-range hybrid HISS and plain r²SCAN. Each has its own band edges and its own curves, along the line between the two charges' minima. A small v is a vacancy. These missed their lab check: half of 16 in HSE06 were 0.12 to 2.3 eV where the measured activation energy is under 0.09, so a high one doesn't show that the real capture is slow."], "members": [{"member": "Zn_Ga–v_As", "note": "+1 is never the stable charge. Its own record has further notes. HSE06's is not found, as the level stops moving."}, {"member": "Ga_As–Zn_Ga", "note": "Its own record has further notes. HSE06's and HISS's rest on an extended curve."}, {"member": "As_Ga–Zn_Ga", "note": "r²SCAN's rests on an extended curve."}]}, {"quantity": "the classical barrier to capturing a hole, in eV, where the level is in the gap and the curves give one under 2.5", "methods_and_checks": ["DFT, in supercells of 120 to 224 sites, with the screened hybrid HSE06, r²SCAN with 1/ε∞ of exact exchange (DD-r²SCAN), the middle-range hybrid HISS and plain r²SCAN. Each has its own band edges and its own curves, along the line between the two charges' minima. A small v is a vacancy. These missed their lab check: half of 16 in HSE06 were 0.12 to 2.3 eV where the measured activation energy is under 0.09, so a high one doesn't show that the real capture is slow."], "members": [{"member": "Zn_Ga–v_As", "note": "+1 is never the stable charge. Its own record has further notes.", "HISS": 0.09}, {"member": "Ga_As–Zn_Ga", "note": "Its own record has further notes.", "HSE06": 0.05, "HISS": 0.02}, {"member": "As_Ga–Zn_Ga", "note": "r²SCAN's rests on an extended curve."}]}]}